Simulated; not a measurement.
{"formula": "Ba2Bi2O7", "space_group": "Imma", "property": "point defect", "of": {"defect": "Ba on Bi's site", "site": ["Bi", "4d", 0.25, 0.25, 0.75]}, "method": {"name": "HSE06 supercell at one k-point, with the atoms held where r²SCAN left them after a search in PBEsol, and corrected for its size", "program": "VASP 6.6.1, with our DFT code for the band gap and the permittivities, and pydefect 0.10.1 for the correction"}, "notes": ["Each charge's spin was chosen at a k-point that splits degenerate levels, and in PBEsol unless another came close there, so a higher one may be the true one. Only the nearest neighbours are listed, so longer bonds may be left out."], "caution": "Some of these results are doubtful; see the notes after them.", "structure": {"cell": {"a": 8.011, "b": 11.038, "c": 8.175}, "sites": [["Ba", "4a", 0, 0, 0], ["Ba", "4c", 0.25, 0.25, 0.25], ["Bi", "4b", 0, 0, 0.5], ["Bi", "4d", 0.25, 0.25, 0.75], ["O", "4e", 0, 0.25, 0.8512], ["O", "8h", 0, 0.0915, 0.2851], ["O", "16j", 0.204, 0.1192, 0.5673]], "relaxed_in": "r²SCAN", "starting_structure": "a guess, made by putting other elements into another crystal's structure, and relaxing or resizing it with learned potentials"}, "values": {"host_band_gap_eV": 1.43, "stable_charges": null, "transition_levels": [{"charges": "+1/0", "above_valence_band_eV": null, "below_conduction_band_eV": null}]}, "ground_state": {"method": "r²SCAN", "program": "our DFT code", "energy_above_hull_meV_per_atom": 0, "magnetic_order": "none"}, "notes_on_the_results": {"notes": ["Charges from +3 to −3 were calculated, in a supercell of 88 atoms whose images lie 11.4 Å apart. There, at one mean-value k-point, away from Γ, VASP relaxed 27 defect structures with PBEsol, and then, with r²SCAN, the best at each charge that the defect held. A relaxation stops, often at its first step in the second functional, once it is predicted to gain under 4 meV more in the first or 8 meV in the second, and that gain is counted. One that runs out of steps may have up to 50 meV left. The size correction (after Kumagai and Oba) uses a static permittivity of 16.5 to 19.4 by axis. Of two sites it is on the one that is lowest at a charge of −3, by 0.41 eV in PBEsol. Its other charges were started only there, and on another site its levels may differ.", "VASP then ran HSE06 on six of the defect's structures and on the perfect cell, with the atoms held. Those are the states that were stable in r²SCAN or might become so, and the hybrid hasn't tested any other charge. The valence-band top is the perfect cell's highest level, moved by r²SCAN's step from its k-point to the true top, and the gap of 1.4 eV is HSE06's by our DFT code. These values leave out spin–orbit coupling, which widens the ground state's gap by 0.03 eV.", "The study in r²SCAN has these doubts. At a charge of +1 the search missed a lower structure, that of the next charge, so its energy and levels aren't settled. That charge may be the lowest in mid-gap, so the energy there isn't settled. The hybrid ran only on its structures, so a level beside a charge of +1 isn't settled here either.", "A charge of +2 isn't counted, since its last carriers may belong to the host, and stay near the defect only in so small a cell. But it may be a real state of the defect.", "As the Fermi level rises through the gap, the defect's charge seems to go from +2 to +1, then 0. (+2/+1) isn't settled, and came out 0.18 eV above the valence-band top and 1.25 eV below the conduction-band bottom. (+1/0) isn't settled, and came out 0.74 eV above the valence-band top and 0.69 eV below the conduction-band bottom. No negative state was found to be stable in the gap (though the crossing (0/−1) lies only 0.26 eV inside the conduction band).", "Counting from the valence-band top, the study from r²SCAN's energies, in the same gap, has (+1/0) at 0.74 eV. Not all of that study's levels are settled.", "At a charge of 0, with one unpaired electron and 94% of the atoms' spin on two O, it has 6 O at 2.42 to 2.65 Å, where Bi had 6 O at 2.11 to 2.17 Å, and lies 0.6 Å off the site, and one O atom has moved 1.9 Å off its site, and two O have formed a bond of 1.36 Å. At a charge of +1, with two unpaired electrons and 88% of the atoms' spin on four O, it has 6 O at 2.41 to 2.65 Å, where Bi had 6 O at 2.11 to 2.17 Å, and lies 0.5 Å off the site, and one O atom has moved 1.4 Å off its site, and two O have formed a bond of 1.36 Å. At a charge of +2, with three unpaired electrons and 78% of the atoms' spin on five O, it has 6 O at 2.40 to 2.66 Å, where Bi had 6 O at 2.11 to 2.17 Å, and lies 0.5 Å off the site, and one O atom has moved 1.3 Å off its site, and two O have formed a bond of 1.36 Å.", "At a charge of +2, HSE06 leaves a force of 2.4 eV/Å, net of any in the perfect cell, on an atom, so that state might gain up to some tenths of an eV by relaxing.", "That near the valence-band top, and at so high a charge, (+2/+1) may not lie in the gap at all, given the error of the correction for the cell's size.", "The remaining notes are on the crystal's structure and ground state.", "At its size, the gap in r²SCAN is typically 20 to 40% too narrow, by our tests, and can be under half the real one."], "on_the_method": {"known_error": "This sort of defect wasn't checked systematically, but donors' levels deeper than 0.1 eV were 0.3 eV from measured ones on average, and anion vacancies' 0.5 eV."}}, "run_times": {"this_property": ["Our DFT code, r²SCAN single point (22 atoms, 3×3×3 k-mesh): 15 s on 4 vCPUs (AMD EPYC).", "Our DFT code, HSE06 single point with band energies (22 atoms, 48 k-points, bands at 3 k-points): 19 min on 16 vCPUs (AMD EPYC).", "Our DFT code, r²SCAN single point with band energies (22 atoms, 4×4×4 k-mesh, bands at 4 k-points): 18 s on 4 vCPUs (AMD EPYC).", "Our DFT code, r²SCAN DFPT Γ-point phonons, permittivity and Born charges with their ground state (22 atoms, 4×4×4 k-mesh, further k-points of its own for the field's response): 2.5 min on 16 vCPUs (AMD EPYC).", "pydefect, finite-size charge corrections, 35 runs: 2 to 4 s each on 4 vCPUs, summing to 95 s.", "Its runs, timed or not, include those on the perfect crystal, and the semilocal search for the defect's structures."]}}